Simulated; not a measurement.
{"formula": "Gd5In3O", "space_group": "I4/mcm", "property": "magnetic moments under pressure", "method": {"name": "r²SCAN, from cells of slightly less and more volume with the shape and atoms relaxed, at 0 K", "program": "dft", "known_error": "In our tests of r²SCAN on three strongly magnetic metals, the net moment's fall with pressure was within 12% of the measured one in two of them, but three times too small in YFe₂, and in 29 crystals whose d ln m/d ln V was 1 or more, another meta-GGA found no magnetic order in half, and typically differed by a factor of two in the rest."}, "notes": ["The remaining notes are on the crystal's structure and ground state.", "r²SCAN can choose the wrong magnetic order in a metal."], "caution": "The crystal's structure or ground state is in some doubt; see the notes after the results.", "structure": {"cell": {"a": 8.217, "c": 14.377}, "sites": [["Gd", "4c", 0, 0, 0], ["Gd", "16l", 0.1541, 0.6541, 0.155], ["In", "4a", 0, 0, 0.25], ["In", "8h", 0.3677, 0.8677, 0], ["O", "4b", 0, 0.5, 0.25]], "relaxed_in": "r²SCAN", "starting_structure": "a guess, made by putting other elements into another crystal's structure, and relaxing or resizing it with learned potentials"}, "values": {"log_moment_slope_with_log_volume": 0.06, "hydrostatic_bulk_modulus_GPa": 58.7}, "ground_state": {"method": "r²SCAN", "program": "dft", "energy_above_hull_meV_per_atom": 0, "magnetic_order": "antiferromagnetic"}, "notes_on_the_results": {"notes": ["With 2% less and more volume (steps of 0.02 in ln V), and the shape and atoms relaxed, in the same magnetic order, the pressure changes by +1.22 and −1.13 GPa, which is a bulk modulus of 58.7 GPa. Each 1% of volume changes a by 0.31% and c by 0.38%.", "The integral of the spin density's size, which is 4.23 μB per atom, changes by −0.12% when squeezed and by +0.12% when stretched, so d ln m/d ln V is 0.06.", "The remaining notes are on the crystal's structure and ground state.", "In its magnetic order, a distortion shifts atoms by up to 0.01 Å, which is averaged out in the structure that is given."]}, "run_times": {"this_property": ["r²SCAN relaxation in a fixed cell, 5 runs (36 atoms, 100 k-points, spin-polarised): from 2.5 min (2 steps) to 3.4 min (3 steps) on 16 vCPUs (AMD EPYC), summing to 14 min."]}}